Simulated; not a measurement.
{"formula": "Cs2V5O13", "space_group": "I4mm", "property": "refractive index and optical absorption", "method": {"name": "r²SCAN+U by independent particles, moved to HSE06's gap, without excitons, local fields, phonons or spin–orbit coupling", "program": "dft", "known_error": "We have no test on magnets, and in our tests on 54 other crystals with direct gaps over 1.2 eV, it missed the refractive index measured below the gap by 3% on average."}, "notes": ["In a magnet one shift for all transitions is crude, and those within an ion's own shell, which colour many such crystals, are missing.", "The onsets share the error of HSE06's gap. In our tests on seven magnetic oxides of Ti or V, HSE06's gap was 0.9 to 2.2 eV wider than the measured one.", "The remaining notes are on the crystal's structure and ground state.", "r²SCAN+U can choose the wrong magnetic order, or give one to a crystal that really has none.", "A U can give moments to a compound with one d electron that really has none, as it does the metal SrVO₃, and VO₂, whose ions really pair."], "structure": {"cell": {"a": 7.812, "c": 11.732}, "sites": [["Cs", "4b", 0, 0.5, 0], ["V", "2a", 0, 0, 0.1046], ["V", "8c", 0.2228, 0.2228, 0.7512], ["O", "2a", 0, 0, 0.9687], ["O", "8c", 0.17, 0.17, 0.1477], ["O", "8c", 0.2147, 0.2147, 0.3745], ["O", "8d", 0.2666, 0, 0.7333]], "relaxed_in": "r²SCAN+U (U = 1 eV on V)", "starting_structure": "a calculated one from the Materials Project"}, "values": {"refractive_index_at_long_wavelengths": 1.95, "electronic_permittivity": 3.8, "refractive_index_at_589_nm": 2.08, "refractive_index_at_589_nm_by_polarisation": {"across c": 2.08, "along c": 2.07}, "birefringence_at_long_wavelengths": 0.074, "birefringence_at_589_nm": 0.005, "abbe_number": null, "onset_of_direct_absorption_at_1_per_μm_eV": 2.62, "onset_above_band_gap_eV": 0.03, "onset_of_direct_absorption_at_10_per_μm_eV": 2.75, "direct_absorption_at_589_nm_per_μm": 0, "efficiency_of_an_ideal_solar_cell_0.5_μm_thick_by_direct_absorption_percent": 9.1}, "ground_state": {"method": "r²SCAN+U", "program": "dft", "energy_above_hull_meV_per_atom": 0, "magnetic_order": "antiferromagnetic"}, "notes_on_the_results": {"notes": ["Every transition is moved up by 1.13 eV, which makes the least direct gap 2.62 eV, as in HSE06. The band gap in HSE06 is 2.59 eV, and without phonons nothing is absorbed between the two.", "The transition across r²SCAN+U's least direct gap is forbidden or nearly so: its Kane energy 2|p|²/m is under 0.01 eV. The first transition at that point whose mean Kane energy is 1 eV or more lies 2.38 eV higher.", "Some polarisation reaches 1 per μm at 2.62 eV, and at 2.77 eV all of them do, a spread of 0.15 eV. By axis, it is first reached at 2.62 eV across c and 2.77 eV along c.", "Up to 10 eV, the mean ε₂, smoothed, has 5 peaks, of which the lowest in energy and the most prominent are 2.7 at 2.9 eV, 4.5 at 5.8 eV, 4.3 at 6.2 eV and 4.6 at 8.8 eV.", "The mean index rises by 0.2404 from 656 to 486 nm, for an Abbe number of 4.5, which doesn't count, since the crystal absorbs at or near those wavelengths.", "Sunlight (AM1.5G) offers 5.1 mA/cm² above the band gap of 2.59 eV, of which a film 500 nm thick on a mirror, with no reflection at its front, absorbs 4.3. With only the radiative loss of a perfect absorber with that gap, a film's efficiency would be 9.1%."]}, "run_times": {"this_property": ["HSE06 single point with band energies (40 atoms, 16 k-points, bands at 4 k-points, spin-polarised): 1.7 min on 32 vCPUs (AMD EPYC).", "r²SCAN+U single point with independent-particle optics (40 atoms, 256 k-points, 191 empty bands, spin-polarised): 92 min on 32 vCPUs (AMD EPYC).", "r²SCAN+U single point with independent-particle optics (40 atoms, 256 k-points, 1 k-point for the optics, 104 empty bands, spin-polarised): 12 min on 16 vCPUs (AMD EPYC).", "Together these used 53 vCPU-hours."]}}